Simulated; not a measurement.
{"formula": "Sb2S3", "space_group": "Pnma", "property": "a dopant's or impurity's charge states, levels and formation energy", "of": {"defect": "Sr on Sb's site", "site": ["Sb", "4c", 0.029, 0.25, 0.1735]}, "series": ["Guests on Sb's site in Sb2S3 (Pnma)", "Sr on Sb's site in different crystals"], "results": {"r²SCAN+rVV10": {"method": {"name": "r²SCAN+rVV10 supercell at one k-point, searched from several starting structures in PBEsol, corrected for its size, and set against HSE06's band edges, with the energies of the states that are stable or nearly so from a larger supercell of 120 atoms at four k-points", "program": "VASP 6.6.1 for the supercells and the alignment of the band edges, and our DFT code for the host's permittivities, gap in HSE06 and competing phases, with our own scripts for the search, the relaxations and the size correction", "known_error": "As it's run here, 23 levels of single acceptors were 0.20 eV from measured ones on average, or 48% of their mean depth, and mostly too deep. It gave no value for 1 more, which may be the harder ones. The tests of the method as it's run here weren't blind: the calculation, and our rules for which values count, were refined after results on those cases had been seen, though nothing was fitted to them. With earlier builds and no larger supercell, a blind test missed our pass mark on 15 acceptors, whose depths were 0.20 eV from measured ones on average (75% of the mean depth), and mostly too large. Formation energies were checked only for 8 interstitial 3d metals in Si, and were 0.43 eV (16%) from measured ones on average, and mostly too low.", "formation_energies": "They are VASP's, all lowered by 0.01 eV, which is our DFT code's difference from it on single points at a charge of −1, each with its own elements. That is because VASP's PAW files here are lighter."}, "values": {"host_band_gap_in_HSE06_eV": 1.83, "stable_charges": [1, -1], "transition_levels": [{"charges": "+1/-1", "above_valence_band_eV": 0.45, "below_conduction_band_eV": 1.37}], "formation_energy_with_fermi_level_at_valence_band_top_eV": {"+1": 0.21, "-1": 1.11}, "formation_energy_with_fermi_level_in_mid_gap_eV": 0.2, "growth_for_these_energies": {"favours_the_defect": "most", "chemical_potentials_from_elements_at_0_K_eV": {"Sr": -5.2, "Sb": -0.8}, "in_equilibrium_with": ["elemental S", "solid Sr₆Sb₆S₁₇ from the Materials Project"]}}, "bader_charges": {"method": "Bader's partition of r²SCAN+rVV10's density in our DFT code, on VASP's structures and spins, in units of e. They are usually much smaller than formal charges.", "by_the_cell's_charge": {"+1": {"guest": 1.53, "atom_that_it_replaces": 1.28, "nearest_neighbours": [{"element": "S", "count": 7, "mean_charge": -0.82, "in_the_perfect_crystal": -0.86}]}, "−1": {"guest": 1.53, "atom_that_it_replaces": 1.28, "nearest_neighbours": [{"element": "S", "count": 7, "mean_charge": -0.96, "in_the_perfect_crystal": -0.86}]}}}, "second_code": {"method": "Our DFT code repeated the stable states in r²SCAN+rVV10 as single points on VASP's structures and spins, with its own PAW files and its own energies of the elements. It then searched each for a lower electronic state, with the spin free and the atoms held. The structures, the band edges, any change in a larger supercell and any hydrogen-like estimate are taken from the first calculation, so those aren't checked.", "levels_above_valence_band": {"(+1/−1)": {"VASP_eV": 0.45, "dft_eV": 0.45, "difference_as_percent_of_the_gap": -0.2}}, "formation_energy_from_the_elements_in_mid_gap": {"VASP_eV": -4.19, "dft_eV": -4.21, "difference_as_percent": -0.4}, "search_by_charge": {"+1": "It found no state more than 0.05 eV lower.", "−1": "It found no state more than 0.05 eV lower."}}}, "HSE06": {"method": {"name": "HSE06 supercell at one k-point, with the atoms relaxed from where r²SCAN+rVV10 left them after a search in PBEsol, and corrected for its size, with r²SCAN+rVV10's changes of energy in a larger supercell of 120 atoms at four k-points", "program": "Our DFT code, after the semilocal runs in VASP 6.6.1, with our own scripts for the search, the relaxations and the size correction", "known_error": "As it's run here, 22 levels of single acceptors were 0.12 eV from measured ones on average, or 29% of their mean depth. It gave no value for 2 more, which may be the harder ones. The tests of the method as it's run here weren't blind: the calculation, and our rules for which values count, were refined after results on those cases had been seen, though nothing was fitted to them."}, "values": {"host_band_gap_eV": 1.84, "stable_charges": [1, -1], "transition_levels": [{"charges": "+1/-1", "above_valence_band_eV": 0.51, "below_conduction_band_eV": 1.33}]}}, "DD-RSH-CAM": {"method": {"name": "DD-RSH-CAM supercell at one k-point, with the atoms relaxed from where r²SCAN+rVV10 left them after a search in PBEsol, and corrected for its size, with r²SCAN+rVV10's changes of energy in a larger supercell of 120 atoms at four k-points", "program": "Our DFT code, after the semilocal runs in VASP 6.6.1, with our own scripts for the search, the relaxations and the size correction", "known_error": "As it's run here, 20 levels of single acceptors were 0.53 eV from measured ones on average, or 122% of their mean depth, and mostly too deep. We count that as a miss. It gave no value for 4 more, which may be the harder ones. The tests of the method as it's run here weren't blind: the calculation, and our rules for which values count, were refined after results on those cases had been seen, though nothing was fitted to them."}, "values": {"host_band_gap_eV": 1.81, "stable_charges": [1, -1], "transition_levels": [{"charges": "+1/-1", "above_valence_band_eV": 0.5, "below_conduction_band_eV": 1.31}]}}}, "agreement": "The functionals r²SCAN+rVV10, HSE06 and DD-RSH-CAM agree that this defect can turn positive (a donor level) or negative (an acceptor level), and that it is stable at a charge of +1 and −1. A level counts here however deep it is, and needn't dope the crystal. The one level that can be compared is (+1/−1): r²SCAN+rVV10, HSE06 and DD-RSH-CAM put it 25%, 28% and 28% of the way up their gaps, and differ by 3% of the gap. These results aren't independent: the hybrids start from r²SCAN+rVV10's structures and spins, or from each other's, and try no other charge, and r²SCAN+rVV10 takes HSE06's band edges.", "formation_energy_from_the_elements_in_mid_gap": {"about": "The guest comes from its element at 0 K, and any atom that it replaces returns to its own, so no compound limits their chemical potentials. The Fermi level is in the middle of HSE06's gap, and each method has its own lowest charge there. The elements have r²SCAN's structures and magnetic orders in each method, but for weak moments and moves worth under 0.05 eV, and any change that r²SCAN found in a larger supercell is added in each. Unless it's noted otherwise, the r²SCAN and rev-vdW-DF2 values are VASP's, shifted by our DFT code's difference from it on single points in r²SCAN. The HSE06 value comes from the same code and supercells as its levels, with no dispersion forces. The rev-vdW-DF2 value comes from single points in VASP on r²SCAN's structures and spins, at each charge within 0.5 eV of the lowest in r²SCAN. HSE06's and rev-vdW-DF2's formation energies haven't been checked against measurements.", "r²SCAN+rVV10": {"program": "VASP, shifted towards our DFT code", "charge": -1, "energy_eV": -4.21}, "HSE06": {"program": "our DFT code", "charge": -1, "energy_eV": -4.01, "by_charge_with_fermi_level_at_valence_band_top_eV": {"+1": -4.1, "−1": -3.09}}, "rev-vdW-DF2": {"program": "VASP, shifted towards our DFT code", "charge": -1, "energy_eV": -3.81}, "agreement": {"on_the_sign": "they agree", "spread_eV": 0.4, "spread_as_percent_of_the_mean_size": 10}}, "explaining_quantities": {"about": "These are for the first supercell, and the charges that came out stable, except those whose energy is only an estimate. Each functional relaxes from the last one's structure, and stops once it's predicted to gain under 8 meV more (16 in r²SCAN, after its first step), so distances may be a few hundredths of an Å off its own minimum, or still the last one's. One k-point can split bonds that should be equal, by as much as 6% for a soft centre in a narrow gap, and so a splitting of that size doesn't show a real distortion. A guest's move off its site may be false too. Orbitals are Kohn–Sham ones at the supercell's one k-point, which misses the band edges, and count from that functional's own valence-band top with no correction for the cell's charge, so they aren't transition levels. The nearest atoms needn't all be bonded.", "host_band_edges_on_r²SCAN+rVV10's_structure_with_the_mean_potentials_aligned": {"r²SCAN+rVV10": {"valence_band_top_eV": 0.0, "conduction_band_bottom_eV": 1.45}, "HSE06": {"valence_band_top_eV": -0.23, "conduction_band_bottom_eV": 1.6}}, "host_static_permittivity_in_r²SCAN_principal_values": [11.1, 76.5, 126.2], "r²SCAN+rVV10": {"moments_and_shares": "within VASP's atomic spheres", "nearest_atoms_of_the_replaced_atom_Å": {"S": [2.53, 2.54, 2.55, 3.11, 3.13, 3.16]}, "by_charge": {"+1": {"nearest_atoms_Å": {"S": [2.91, 2.92, 2.95, 3.0, 3.0, 3.04, 3.04]}, "guest_off_its_site_Å": 0.73, "largest_move_of_a_host_atom_Å": 0.95, "the_cell's_moment_μB": 0, "highest_filled_orbital": {"eV": -0.12, "percent_on_the_guest": 0}, "lowest_empty_orbital": {"eV": 1.64, "percent_on_the_guest": 0}}, "-1": {"nearest_atoms_Å": {"S": [2.98, 2.98, 2.98, 2.99, 3.0, 3.01, 3.22]}, "guest_off_its_site_Å": 0.51, "largest_move_of_a_host_atom_Å": 0.21, "the_cell's_moment_μB": 0, "highest_filled_orbital": {"eV": -0.08, "percent_on_the_guest": 0}, "lowest_empty_orbital": {"eV": 1.83, "percent_on_the_guest": 0}}}}, "HSE06": {"moments_and_shares": "Hirshfeld's and Voronoi's, in our DFT code", "nearest_atoms_of_the_replaced_atom_Å": {"S": [2.51, 2.53, 2.53, 3.12]}, "by_charge": {"+1": {"nearest_atoms_Å": {"S": [2.92, 2.93, 2.94, 2.99, 3.0, 3.04, 3.05]}, "guest_off_its_site_Å": 0.76, "largest_move_of_a_host_atom_Å": 0.99, "the_cell's_moment_μB": 0, "highest_filled_orbital": {"eV": -0.18, "percent_on_the_guest": 0}, "lowest_empty_orbital": {"eV": 2.14, "percent_on_the_guest": 0}}, "-1": {"nearest_atoms_Å": {"S": [2.97, 2.97, 2.98, 2.98, 3.01, 3.02, 3.25]}, "guest_off_its_site_Å": 0.52, "largest_move_of_a_host_atom_Å": 0.23, "the_cell's_moment_μB": 0, "highest_filled_orbital": {"eV": -0.12, "percent_on_the_guest": 0}, "lowest_empty_orbital": {"eV": 2.25, "percent_on_the_guest": 0}}}}, "DD-RSH-CAM": {"moments_and_shares": "Hirshfeld's and Voronoi's, in our DFT code", "nearest_atoms_of_the_replaced_atom_Å": {"S": [2.51, 2.53, 2.53, 3.12]}, "by_charge": {"+1": {"nearest_atoms_Å": {"S": [2.91, 2.93, 2.94, 2.99, 3.0, 3.04, 3.04]}, "guest_off_its_site_Å": 0.75, "largest_move_of_a_host_atom_Å": 0.99, "the_cell's_moment_μB": 0, "highest_filled_orbital": {"eV": -0.18, "percent_on_the_guest": 0}, "lowest_empty_orbital": {"eV": 2.1, "percent_on_the_guest": 0}}, "-1": {"nearest_atoms_Å": {"S": [2.96, 2.97, 2.97, 2.98, 3.01, 3.02, 3.25]}, "guest_off_its_site_Å": 0.52, "largest_move_of_a_host_atom_Å": 0.23, "the_cell's_moment_μB": 0, "highest_filled_orbital": {"eV": -0.13, "percent_on_the_guest": 0}, "lowest_empty_orbital": {"eV": 2.23, "percent_on_the_guest": 0}}}}}, "structure": {"host": {"relaxed_in": "r²SCAN+rVV10", "relaxed_by": "our DFT code", "cell": {"a": 11.467, "b": 3.841, "c": 11.223}, "sites": [["Sb", "4c", 0.029, 0.25, 0.1735], ["Sb", "4c", 0.3524, 0.25, 0.9652], ["S", "4c", 0.0497, 0.25, 0.6223], ["S", "4c", 0.2047, 0.25, 0.3092], ["S", "4c", 0.3759, 0.25, 0.561]], "starting_structure": "a calculated one from the Materials Project"}, "defect_in_r²SCAN+rVV10": {"supercell_vectors_Å": [[0.0, 0.0, -11.223], [0.0, -11.467, 0.0], [-11.522, 0.0, 0.0]], "the_16_nearest_atoms_from_the_guest_by_charge_Å": {"+1": [["S", 1.81, -0.28, -2.26], ["S", -1.88, 2.07, 0.83], ["S", -0.1, -1.04, 2.76], ["S", -0.83, 2.76, -0.82], ["S", 1.98, 1.75, 1.42], ["S", -2.06, -0.22, -2.22], ["S", -0.13, -3.04, -0.06], ["Sb", 3.8, 0.7, 0.18], ["Sb", -3.99, 0.73, -0.1], ["Sb", 1.85, 0.16, 3.8], ["Sb", 1.95, 1.92, -3.29], ["Sb", -2.11, 2.09, -3.11], ["Sb", -0.06, -1.37, -4.11], ["Sb", 1.82, -3.71, 1.72], ["Sb", -2.08, -3.64, 1.72], ["Sb", -1.99, 0.1, 4.15]], "-1": [["S", 0.0, 2.56, -1.52], ["S", -0.02, -1.29, 2.69], ["S", -2.07, 1.6, 1.43], ["S", 2.07, 1.6, 1.44], ["S", 1.93, -0.39, -2.27], ["S", -1.93, -0.4, -2.27], ["S", 0.0, -3.22, -0.12], ["Sb", -3.87, 0.56, 0.17], ["Sb", 3.87, 0.58, 0.17], ["Sb", 1.86, 1.91, -3.15], ["Sb", -1.85, 1.91, -3.16], ["Sb", -1.97, -0.13, 3.88], ["Sb", 1.93, -0.12, 3.9], ["Sb", -0.01, -1.5, -4.09], ["Sb", 1.94, -3.88, 1.65], ["Sb", -1.95, -3.88, 1.65]]}}}, "notes": {"on all the methods": ["Charges from +1 to −1 were calculated, in a supercell of 60 atoms whose images lie 11.2 Å apart. There, at one mean-value k-point, away from Γ, VASP relaxed 42 defect structures with PBEsol, and then, with r²SCAN+rVV10, the best at each charge that the defect held. A relaxation stops, often at its first step in the second functional, once it is predicted to gain under 4 meV more in the first or 8 meV in the second (16 after its first step), and that gain is counted. One that runs out of steps may have up to 50 meV left. The size correction (after Kumagai and Oba) uses a static permittivity of 11 to 126 by axis. Of the structures in PBEsol, 16 began from random distortions on the reported site, at charges of +1 and −1, and eleven of these came to no usable end. Where PBEsol left other forms near the best there, the lowest few were relaxed in r²SCAN+rVV10 too. That stage found no clearly lower state that is counted. Each of two sites of Sb had its own search through the charges. The numbers here are for the site Sb1, on which the defect costs least in r²SCAN+rVV10, to within 0.05 eV, at a charge of +1.", "The levels on the other site are only for information, and are from r²SCAN+rVV10's energies in the first supercell, counted from HSE06's valence-band top. On Sb2 it costs 0.14 eV more in mid-gap, and has (+1/−1) at 0.40 eV.", "This Sr has no valence electron left to give once the defect's charge is −1, so at +1 the further holes are on the host's atoms.", "Only the nearest neighbours are listed, so longer bonds may be left out.", "An element's sites are numbered in the order in which the structure lists them.", "Every value leaves out spin–orbit coupling, which in r²SCAN+rVV10 narrows the host's gap by 0.06 eV (4%).", "The host was relaxed with its symmetry kept. On a coarser k-mesh that both codes took, VASP's gap with the supercell's PAW files differs from our DFT code's in HSE06 by −0.042 eV (−2.3%), and in DD-RSH-CAM by −0.082 eV (−4.5%). The conduction-band bottom is set by our DFT code's gap, so depths below it from VASP's cells would change by as much against VASP's own.", "DD-RSH-CAM's share of exact exchange comes from the electronic permittivity in r²SCAN, and wasn't made self-consistent. Fitted to the screening in the random-phase approximation on r²SCAN's bands, its inverse range is 1.24 Å⁻¹.", "The search can still miss a lower structure. In 91 settled defects of a random sample, twelve further random starting structures at each charge that they held lowered the least energy at some Fermi level by over 0.1 eV in 11, in r²SCAN's first supercell. The median of those falls was 0.4 eV (17% of the gap), and the largest 1.9 eV. Counting unstable charges too, 27 of 424 states fell by over 0.1 eV. This record's values include no such further random structures.", "To scale any error here, 0.1 eV is 5.5% of this crystal's gap in HSE06. The tests and other runs of ours that the methods' notes cite mostly used earlier builds of the programs."], "on r²SCAN+rVV10": ["Aligned by the mean electrostatic potential, HSE06's valence-band top lies 0.23 eV below r²SCAN+rVV10's, and its conduction-band bottom 0.15 eV above r²SCAN+rVV10's, whose gap is 1.45 eV with the supercell's settings. Unless it is said below, a deep level stays put while those edges move, so its depth changes by that edge's shift.", "With r²SCAN+rVV10, VASP also relaxed the states that are stable or nearly so in a larger supercell, of 120 atoms whose images lie 16.0 Å apart, and corrected them likewise. That changed their energies by −0.06 eV at +1 and −0.01 eV at −1. In that cell they and the perfect crystal were last relaxed with four k-points in place of one, which by itself changed their energies by up to 0.01 eV. The results include those changes, while the structures are the first cell's. Any other charge takes the change of the nearest one that was repeated. Counting from the valence-band top, the first cell alone gave (+1/−1) at 0.43 eV.", "The level (+1/−1) takes more than one electron at once (negative U), and there the charge 0 lies 0.45 eV higher by a hydrogen-like estimate.", "At a charge of −1, it has 7 S at 2.98 to 3.22 Å, where Sb had 6 S at 2.53 to 3.16 Å, and lies 0.5 Å off the site. At a charge of +1, it has 7 S at 2.91 to 3.04 Å, where Sb had 4 S at 2.53 to 3.12 Å, and lies 0.7 Å off the site, and one S atom has moved 1.0 Å off its site, and two S have formed a bond of 2.08 Å.", "With the Fermi level less than 0.71 eV below the conduction-band bottom its energy is below zero, so it would form until it had pushed the Fermi level back.", "The chemical potentials rest on energies at 0 K in r²SCAN+rVV10, by our DFT code, of the elements, the host and any competing phases, each relaxed within its symmetry and searched for lower magnetic states in small cells. Those phases were picked from lists of known and predicted crystals by earlier calculations and learned potentials' estimates, so one may have been missed. Unmeasured cells that seem to be only the host with a little of the guest weren't counted."], "on HSE06": ["Our DFT code then relaxed the perfect cell and two of the defect's structures in HSE06, on the same lattice but without dispersion forces. The perfect cell's atoms moved by up to 0.03 Å, which gained 0.14 eV, and the defect's structures were given the same moves beforehand. The valence-band top and the gap of 1.84 eV are HSE06's by our DFT code for the crystal's own cell, whose atoms were relaxed likewise, but on a k-mesh and with its symmetry kept. That widened the gap by 0.01 eV.", "At each structure's end our DFT code searched for a lower electronic state, with the net spin free. The atoms were held in that search, so it can miss a state that is lower only once they have moved. For the states that count it found none more than 0.03 eV lower.", "With r²SCAN+rVV10, VASP also relaxed the states that are stable or nearly so in a larger supercell, of 120 atoms whose images lie 16.0 Å apart, and corrected them likewise. That changed their energies by −0.06 eV at +1 and −0.01 eV at −1. In that cell they and the perfect crystal were last relaxed with four k-points in place of one, which by itself changed their energies by up to 0.01 eV. HSE06 wasn't run in that cell, and its energies at those charges are given the same changes. Any other charge takes the change of the nearest one that was repeated.", "As the Fermi level rises through the gap, the defect's charge goes from +1 to −1. (+1/−1) lies 0.51 eV above the valence-band top and 1.33 eV below the conduction-band bottom. It takes more than one electron at once (negative U), and there the charge 0 lies 0.50 eV higher by a hydrogen-like estimate.", "Counting from the valence-band top, the study from r²SCAN+rVV10's energies, in HSE06's gap of 1.83 eV on r²SCAN's structure, has (+1/−1) at 0.45 eV.", "At a charge of −1, it has 7 S at 2.97 to 3.25 Å, where Sb had 5 S at 2.50 to 3.13 Å, and lies 0.5 Å off the site. At a charge of +1, it has 7 S at 2.92 to 3.05 Å, where Sb had 4 S at 2.50 to 3.13 Å, and lies 0.8 Å off the site, and one S atom has moved 1.0 Å off its site, and two S have formed a bond of 2.08 Å.", "The defect's own relaxation in HSE06 gained 0.04 eV at +1 and 0.02 eV at −1."], "on DD-RSH-CAM": ["Our DFT code then relaxed the perfect cell and two of the defect's structures in DD-RSH-CAM, on the same lattice but without dispersion forces. The perfect cell's atoms moved by up to 0.03 Å, which gained 0.10 eV, and the defect's structures were given the same moves beforehand. The valence-band top and the gap of 1.81 eV are DD-RSH-CAM's by our DFT code for the crystal's own cell, whose atoms were relaxed likewise, but on a k-mesh and with its symmetry kept. That widened the gap by 0.01 eV. DD-RSH-CAM's share of exact exchange falls from 100% at short range to 9% at long range, which is the inverse of the crystal's electronic permittivity, and is half way between at 0.4 Å.", "At each structure's end our DFT code searched for a lower electronic state, with the net spin free. The atoms were held in that search, so it can miss a state that is lower only once they have moved. For the states that count it found none more than 0.03 eV lower.", "With r²SCAN+rVV10, VASP also relaxed the states that are stable or nearly so in a larger supercell, of 120 atoms whose images lie 16.0 Å apart, and corrected them likewise. That changed their energies by −0.06 eV at +1 and −0.01 eV at −1. In that cell they and the perfect crystal were last relaxed with four k-points in place of one, which by itself changed their energies by up to 0.01 eV. DD-RSH-CAM wasn't run in that cell, and its energies at those charges are given the same changes. Any other charge takes the change of the nearest one that was repeated.", "As the Fermi level rises through the gap, the defect's charge goes from +1 to −1. (+1/−1) lies 0.50 eV above the valence-band top and 1.31 eV below the conduction-band bottom. It takes more than one electron at once (negative U), and there the charge 0 lies 0.50 eV higher by a hydrogen-like estimate.", "Counting from the valence-band top, the study from r²SCAN+rVV10's energies, in HSE06's gap of 1.8 eV, has (+1/−1) at 0.45 eV. That puts (+1/−1) 1.37 eV below HSE06's conduction-band bottom.", "At a charge of −1, it has 7 S at 2.96 to 3.25 Å, where Sb had 5 S at 2.50 to 3.13 Å, and lies 0.5 Å off the site. At a charge of +1, it has 7 S at 2.91 to 3.04 Å, where Sb had 4 S at 2.50 to 3.13 Å, and lies 0.8 Å off the site, and one S atom has moved 1.0 Å off its site, and two S have formed a bond of 2.08 Å.", "The defect's own relaxation in DD-RSH-CAM gained 0.03 eV at +1 and 0.01 eV at −1."]}, "run_times": ["HSE06 single point, with a search for lower states, in our DFT code (60 atoms): 132 s on 8 vCPUs (AMD EPYC).", "HSE06 relaxation, with a search for lower states, in our DFT code (60 atoms): 11 s on one H100.", "HSE06 band edges of the host in our DFT code, 2 runs (20 atoms): 21 to 49 s each on 16 vCPUs (AMD EPYC, Intel Xeon).", "HSE06 relaxation of the host's own cell in our DFT code (20 atoms): 162 s on 8 vCPUs (Intel Xeon).", "HSE06 relaxation, with a search for lower states, in our DFT code, 2 runs (60 atoms): 206 to 258 s each on 8 vCPUs (AMD EPYC, Intel Xeon).", "DD-RSH-CAM single point, with a search for lower states, in our DFT code (60 atoms): 189 s on 8 vCPUs (AMD EPYC).", "DD-RSH-CAM relaxation, with a search for lower states, in our DFT code, 3 runs (60 atoms): 157 to 827 s each on 8 vCPUs (AMD EPYC, Intel Xeon).", "DD-RSH-CAM band edges of the host in our DFT code, 2 runs (20 atoms): 25 to 55 s each on 16 vCPUs (AMD EPYC, Intel Xeon).", "DD-RSH-CAM relaxation of the host's own cell in our DFT code (20 atoms): 129 s on 8 vCPUs (AMD EPYC).", "HSE06 single point of a reference in our DFT code, 2 runs (1 to 2 atoms): 14 to 18 s each on 8 vCPUs (AMD EPYC, Intel Xeon).", "r²SCAN+rVV10 single point, with a search for lower states, in our DFT code, 3 runs (60 atoms): 105 to 120 s each on 8 vCPUs (Intel Xeon).", "r²SCAN+rVV10 single point of a reference in our DFT code, 2 runs (1 to 2 atoms): 5 to 6 s each on 8 vCPUs (Intel Xeon)."]}